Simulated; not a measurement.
{"formula": "NaTiVS4", "space_group": "Cm", "property": "refractive index and optical absorption", "method": {"name": "r²SCAN by independent particles, moved to HSE06's gap, without excitons, local fields, phonons or spin–orbit coupling", "program": "dft", "known_error": "We have no test on magnets, and in our tests on 54 other crystals with direct gaps over 1.2 eV, it missed the refractive index measured below the gap by 3% on average."}, "notes": ["HSE06 can open a false gap in a magnetic chalcogenide, pnictide or intermetallic compound of V, Cr, Fe, Co or Ni that is really a metal, or make a real gap far too wide: in one of our tests three times the measured one.", "The onsets share the error of HSE06's gap. In our tests on 44 magnetic insulators of 3d metals, HSE06 missed the measured gap, mostly an edge of absorption, by 0.7 eV on average, and was usually too wide.", "The remaining notes are on the crystal's structure and ground state.", "r²SCAN can choose the wrong magnetic order, or give one to a crystal that really has none."], "caution": "Some of these results are doubtful; see the notes after them.", "values": {"refractive_index_at_long_wavelengths": 3.37, "electronic_permittivity": 11.4, "refractive_index_at_589_nm": 2.59, "refractive_index_at_589_nm_by_polarisation": {"along b": 2.08, "along c": 3.32, "perpendicular to the bc plane": 2.65}, "birefringence_at_long_wavelengths": 1.418, "birefringence_at_589_nm": 1.249, "abbe_number": null, "onset_of_direct_absorption_at_1_per_μm_eV": 1.09, "onset_above_band_gap_eV": 0.04, "onset_of_direct_absorption_at_10_per_μm_eV": 1.13, "direct_absorption_at_589_nm_per_μm": 37, "efficiency_of_an_ideal_solar_cell_0.5_μm_thick_by_direct_absorption_percent": 31.0}, "structure": {"cell": {"a": 13.978, "b": 3.451, "c": 5.938, "beta": 97.57}, "sites": [["Na", "2a", 0, 0, 0], ["Ti", "2a", 0.2491, 0, 0.4098], ["V", "2a", 0.7486, 0, 0.8874], ["S", "2a", 0.1455, 0, 0.6972], ["S", "2a", 0.3476, 0, 0.0881], ["S", "2a", 0.6497, 0, 0.1989], ["S", "2a", 0.8522, 0, 0.5882]], "relaxed_in": "r²SCAN", "starting_structure": "a calculated one from the Materials Project"}, "ground_state": {"method": "r²SCAN", "program": "dft", "energy_above_hull_meV_per_atom": 0, "magnetic_order": "antiferromagnetic"}, "notes_on_the_results": {"notes": ["Every transition is moved up by 0.72 eV, which makes the least direct gap 1.09 eV, as in HSE06. The band gap in HSE06 is 1.05 eV, and without phonons nothing is absorbed between the two.", "The transition across r²SCAN's least direct gap is forbidden or nearly so: its Kane energy 2|p|²/m is under 0.01 eV. The first transition at that point whose mean Kane energy is 1 eV or more lies 0.91 eV higher. But absorption is strong just above that gap, so the transition across the least direct gap doesn't describe the edge.", "Some polarisation reaches 1 per μm at 1.09 eV, and at 1.23 eV all of them do, a spread of 0.14 eV. The first polarisation lies along c and the last perpendicular to the bc plane, 90° apart.", "Up to 8 eV, the mean ε₂, smoothed by 0.1 eV, has peaks of 14 at 1.3 eV, 9.6 at 2.0 eV, 6.6 at 3.4 eV and 9.1 at 5.0 eV.", "Light of 589 nm lies above the direct gap, so the index there is the real part of a complex one, which we haven't tested and which can change fast with the wavelength. The mean index doesn't rise from 656 nm to 486, where it is 3.42 and 2.54, so it has no Abbe number.", "Sunlight (AM1.5G) offers 45.6 mA/cm² above the band gap of 1.05 eV, of which a film 500 nm thick on a mirror, with no reflection at its front, absorbs 44.4. With only the radiative loss of a perfect absorber with that gap, a film's efficiency would be 31.0%. That is as uncertain as the absorption near the edge.", "The shift exceeds the gap that it corrects, so the strength of the absorption near the edge is uncertain. Where that absorption is strong, the index is uncertain too, even at long wavelengths. In a magnet one shift for all transitions is crude, and those within an ion's own shell, which colour many such crystals, are missing.", "The remaining notes are on the crystal's structure and ground state.", "Calculated moments can open a gap as narrow as this crystal's in one that is really a metal, as r²SCAN's do in TaSe₂, though a real gap may also be wider."]}, "run_times": {"this_property": ["HSE06 single point with band energies (14 atoms, 36 k-points, bands at 7 k-points, spin-polarised): 82 s on 16 vCPUs (Intel Xeon).", "r²SCAN single point with independent-particle optics (14 atoms, 392 k-points, 196-point k-mesh for the optics, 133 bands, k·p interpolation between the k-points, spin-polarised): 4.9 min on 16 vCPUs (Intel Xeon).", "r²SCAN single point with independent-particle optics (14 atoms, 392 k-points, 1 k-point for the optics, 38 empty bands, spin-polarised): 1.8 min on 16 vCPUs (Intel Xeon).", "Together these used 2.2 vCPU-hours."]}}